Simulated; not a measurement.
{"material": "amorphous La₆₉Hf₁₈Si₁₃ oxide", "nominal_atomic_percent": {"Hf": 6.78, "La": 25.99, "O": 62.34, "Si": 4.9}, "how_its_cells_were_made": "The learned potential PET-MAD-S 1.6 cooled 6 melts of about 100 atoms (starting temperature 3500 to 4000 K) at 79 to 230 K/ps, with its pressure corrected to DFT's, to 45% of their starting temperature, and then to 300 K in a few ps. VASP, in r²SCAN+rVV10 without spin, then relaxed each glass's atoms and volume at 0 K. Springs kept the hot anions from pairing. So fast a quench leaves more disorder than a real glass has, and the composition may really crystallise or unmix.", "cell": "Number 1 of 6. One cell's values scatter about the glass's.", "atoms_in_the_cell": {"Hf": 7, "La": 26, "O": 63, "Si": 5}, "structure": {"method": "A learned potential's quench, last relaxed in r²SCAN+rVV10 by our DFT code.", "cubic_cell_side_angstrom": 11.655, "positions_angstrom": {"Hf": [[10.83, 8.81, 9.43], [11.53, 2.84, 0.5], [8.06, 5.92, 8.56], [3.94, 2.76, 10.6], [0.72, 0.1, 2.74], [6.14, 2.81, 4.65], [6.49, 8.04, 3.39]], "La": [[4.97, 5.92, 5.67], [9.31, 11.29, 11.59], [3.77, 0.82, 6.58], [6.47, 0.24, 2.3], [3.0, 4.06, 7.67], [1.36, 0.53, 9.7], [3.43, 9.66, 3.92], [4.52, 7.02, 9.72], [2.89, 3.13, 2.26], [7.52, 2.96, 11.29], [0.15, 0.45, 5.97], [9.73, 9.18, 3.08], [0.93, 8.87, 0.57], [5.66, 11.2, 10.15], [6.97, 2.22, 7.75], [9.85, 5.57, 1.3], [9.55, 2.76, 3.79], [5.9, 4.95, 2.0], [0.13, 6.26, 7.49], [7.92, 7.95, 11.36], [8.72, 6.08, 5.24], [10.42, 3.27, 8.76], [0.88, 6.12, 3.44], [6.64, 10.45, 5.97], [2.71, 9.14, 7.62], [1.44, 5.33, 10.84]], "O": [[6.71, 6.58, 9.9], [3.32, 5.5, 1.95], [5.81, 0.17, 7.77], [7.71, 5.11, 0.59], [7.44, 9.94, 10.71], [5.86, 9.96, 3.63], [10.89, 0.84, 3.84], [11.12, 1.39, 10.87], [2.5, 7.92, 2.43], [8.1, 3.99, 9.11], [9.72, 5.33, 7.38], [5.07, 3.15, 6.55], [10.17, 8.87, 11.33], [0.88, 4.39, 8.64], [10.94, 0.97, 8.11], [1.9, 11.5, 4.34], [1.92, 11.34, 7.53], [4.22, 10.18, 6.1], [0.53, 7.24, 9.67], [1.42, 5.01, 5.88], [4.66, 3.97, 3.91], [8.06, 7.7, 2.09], [9.3, 7.41, 9.16], [3.96, 0.96, 2.25], [4.92, 10.65, 0.83], [4.94, 3.29, 0.62], [5.76, 2.21, 9.82], [3.55, 6.6, 7.62], [2.3, 10.73, 1.5], [6.71, 6.02, 4.0], [4.72, 7.71, 4.48], [7.08, 2.68, 2.88], [11.25, 7.48, 2.08], [0.53, 4.77, 1.36], [5.97, 0.87, 4.95], [8.66, 1.26, 9.32], [3.13, 2.0, 8.78], [10.78, 4.27, 10.82], [0.0, 8.76, 7.34], [9.99, 5.07, 3.55], [1.1, 3.66, 3.78], [11.09, 9.96, 4.98], [11.12, 3.02, 5.84], [1.98, 3.05, 11.37], [7.81, 3.41, 5.53], [1.68, 8.46, 5.36], [6.95, 6.2, 6.96], [1.97, 2.41, 6.03], [1.02, 1.73, 1.77], [10.98, 7.3, 5.23], [3.68, 4.66, 9.88], [7.29, 0.8, 0.2], [9.73, 10.48, 9.01], [0.79, 9.97, 10.09], [8.47, 10.76, 2.08], [9.78, 2.96, 1.44], [5.15, 7.38, 1.64], [4.33, 9.27, 9.25], [7.87, 8.48, 4.8], [8.66, 0.21, 6.89], [11.28, 10.46, 1.72], [3.44, 0.68, 11.22], [2.98, 7.25, 11.63]], "Si": [[9.46, 0.25, 8.3], [3.62, 11.59, 1.03], [0.95, 3.5, 5.37], [3.54, 7.05, 1.52], [0.09, 8.68, 5.69]]}}, "density": {"method": "The volume that VASP's r²SCAN+rVV10 gave after the learned potential's quench.", "known_error": "It was 4% from the measured density (root mean square) in 45 oxide glasses and dense films.", "g_per_cm3": 6.3}, "thermal_conductivity": {"method": "Calculated by the harmonic theory of Allen and Feldman, in r²SCAN+rVV10 without spin, by our plane-wave PAW DFT code. That relaxed the cell's atoms again at its volume, to 0.003 eV/Å, and found its force constants by perturbation theory, at 500 eV and Γ. They were interpolated to 4×4×4 wavevectors, with the long-ranged forces of the Born charges. A mode's diffusivity sums its couplings to the others by the heat flux, and we gave that sum's delta function a Gaussian's standard deviation of 0.87 meV, which is four spacings of the lower half of the modes. The modes have Bose–Einstein statistics, and the structure is frozen at every temperature. Anharmonicity, the long free paths of sound waves, any electrons' heat and a film's interfaces are left out.", "known_error": "It usually reads low, and it failed its check on films. For about 55 bulk oxide glasses at room temperature, it gave a median 0.8 of the measured value, and 0.65 to 1.1 for eight in ten. About a quarter of those were measured as diffusivities, which we multiplied by our own heat capacities. For 19 oxide and nitride films the median was 0.8 too, but that range was 0.5 to 1.6, and it predicted the changes between one laboratory's films no better than assuming none. In–Zn and In–Ga–Zn oxides read 0.45 to 0.75, and no oxide of Hf or Zr could be checked. Other temperatures are nearly unchecked, and the cold values can be much lower still, as Si₃N₄'s was at 100 K.", "at_300_k_w_per_m_k": 0.659, "along_x_y_and_z_at_300_k_w_per_m_k": [0.622, 0.696, 0.66], "by_temperature_w_per_m_k": {"100 K": 0.381, "150 K": 0.497, "200 K": 0.574, "250 K": 0.625, "300 K": 0.659, "400 K": 0.7, "500 K": 0.722, "600 K": 0.735}}, "dielectric_response": {"method": "Perturbation theory in r²SCAN+rVV10 by our DFT code, on a shifted 2×2×2 mesh, with the ions' part from the harmonic modes at Γ. One soft mode can dominate that part in a cell.", "known_error": "These weren't themselves checked against measurements. In 356 oxide cells both constants were a median 2% above those of a method in VASP, whose static constant erred by about 25% against measured oxides. That one was 1.6 to 1.8 times too high for five of nine films with much La or Zr, and only 0.4 to 0.6 of the four highest measured constants, those of Nb₂O₅, SrTa₂O₆, LaLuO₃ and a bismuth borate.", "electronic_dielectric_constant": 3.94, "static_dielectric_constant": 20.6, "mean_born_charges_e": {"Hf": 4.64, "La": 4.08, "O": -2.45, "Si": 3.14}}, "notes_on_the_results": {"remarks": ["1 of the 6 melts showed Bragg peaks at first, and ended amorphous only when cooled again, faster."]}, "run_times": ["r²SCAN+rVV10 relaxation, perturbation theory with a field and Allen–Feldman sums in our DFT code (101 atoms): 744 s on 16 vCPUs (AMD EPYC)."]}